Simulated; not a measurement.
{"material": "Nb₃Ga₂ on InAlAs₂(001)", "family": "metallic compounds on III–V and II–VI semiconductors", "design": {"semiconductor": "InAlAs2", "face": "(001)", "contact": "Nb3Ga2"}, "name": "Nb₃Ga₂ on InAlAs₂(001)", "semiconductor": "InAlAs2", "semiconductor_face": "(001)", "contact": "Nb3Ga2", "contact_structure": "relaxed from COD 1523839", "contact_space_group": "P4/mbm", "spin": "none, so any magnetic order is left out", "terminating_element": null, "segregated_element": null, "method": "Periodic cells of alternating semiconductor and contact, each with two interfaces and its own orientation of the contact, which takes the strain. The learned potential PET-MAD chose each cell's endings and arrangement. Our DFT code then relaxed all but the semiconductor's middle in r²SCAN (PAW, 480 eV). A barrier joins r²SCAN's Fermi level to the bulk's HSE06 band edges through the electrostatic potential in that middle, with spin–orbit coupling in the valence edge. It and the interface energy are means of the cell's two interfaces. The interface energy is against the bulk semiconductor and the strained contact, whose strain energy is the learned potential's, at the chemical potentials given, which are in the middle of any range that is left free, and against the pure element for any added atoms. That with no reservoir has each cell at the potentials that favour it least, of those that the two crystals allow with the difference between the two mixed elements held as given. A relaxation has settled once its forces are under 0.12 eV/Å and the next step promises under 0.03 eV, or once they are under 0.35 eV/Å and two steps have gained under 0.03 eV.", "check_against_measurements": {"summary": "This method failed its comparison with measurements on such contacts. Against 47 published barriers of cleanly laid contacts on III–V crystals, nearly all pure metals and two on an antimony-covered face, it was 0.30 eV off (root mean square), and 0.19 eV too low on average. The difference between two contacts on one crystal was 0.22 eV off, which is worse than the 0.17 eV of predicting none, though the difference between two semiconductors under one metal did beat that. These compounds, the ordered alloys and interface energies are unchecked. So these values are this method's, and aren't known to be a real contact's.", "properties": {}}, "notes": ["with one cell, the barrier is that of the arrangement found, and another search could give a different one", "arsenic's chemical potential is against its layers as r²SCAN relaxed them, which lie much further apart than in grey arsenic", "every interface is clean and at 0 K; the search lets the outer 3 to 4 Å of each crystal mix, which for a reactive metal can take up most or all of the contact, as that may be only 11 Å thick", "the search is short and can miss the lowest arrangement, and the barriers have no image lowering or band bending", "the k-mesh is shifted to leave out the zone's centre, so states at a band's very edge aren't sampled; a negative barrier means that the Fermi level lies in the band, and its size is rough", "VASP supplied the band edges' small steps from the k-mesh to the true extrema, and the spin–orbit shift", "the two mixed elements' chemical potentials differ as the energies of formation of InAs and AlAs do, or as nearly as the contact allows", "InAlAs₂ is an ordered crystal, which stands for the alloy with equal parts"], "caution": "Some of these results are doubtful; see the notes after them.", "electron_barrier_eV": 0.72, "hole_barrier_eV": 0.64, "hse06_band_gap_eV": 1.36, "interface_energy_J_per_m2": 0.64, "interface_energy_with_no_reservoir_J_per_m2": 1.16, "values_are": "means over the cells", "cells_without_a_result": 0, "barrier_standard_error_eV": 0.14, "barrier_standard_error_is": "from the 0.14 eV by which such a contact's cells usually scatter", "chemical_potentials_against_the_elements_eV": {"In": -0.37, "Al": -0.85, "As": -0.37, "Nb": -0.37, "Ga": -0.56}, "cells": [{"contact_face": "(001)", "contact_strains_percent": [-4.8, -4.8], "area_angstrom2": 86.3, "formula": "Al20As47Ga32In20Nb56", "electron_barrier_eV": 0.72, "hole_barrier_eV": 0.64, "interface_energy_J_per_m2": 0.64, "rough_electron_barriers_at_the_semiconductors_upper_and_lower_faces_from_the_field_in_its_middle_eV": [0.83, 0.62], "k_mesh": [4, 4, 1], "largest_force_eV_per_angstrom": 0.086, "relaxation_settled": true, "thickest_mixed_layer_angstrom": 0.0, "contact_atoms": 88, "contact_atoms_over_3.6_angstrom_from_the_semiconductors": 65, "structure_from_the_learned_potential": {"lattice_angstrom": [[4.156, 8.311, 0.0], [-8.311, 4.156, 0.0], [1.682, 1.764, 41.498]], "species": ["Nb", "Ga", "Nb", "Nb", "Nb", "Ga", "Ga", "Ga", "Ga", "Ga", "Ga", "Ga", "Nb", "Nb", "Nb", "Nb", "Nb", "Nb", "Nb", "Nb", "As", "As", "As", "As", "As", "As", "In", "In", "In", "In", "In", "As", "As", "As", "As", "As", "Al", "Al", "Al", "Al", "Al", "As", "As", "As", "As", "As", "In", "In", "In", "In", "In", "As", "As", "As", "As", "As", "Al", "Al", "Al", "Al", "Al", "As", "As", "As", "As", "As", "In", "In", "In", "In", "In", "As", "As", "As", "As", "As", "Al", "Al", "Al", "Al", "Al", "As", "As", "As", "As", "As", "In", "In", "In", "In", "In", "As", "As", "As", "As", "As", "Al", "Al", "Al", "Al", "Al", "As", "As", "As", "As", "As", "As", "Nb", "Nb", "Nb", "Nb", "Nb", "Nb", "Nb", "Nb", "Ga", "Ga", "Ga", "Ga", "Ga", "Ga", "Ga", "Nb", "Ga", "Nb", "Nb", "Nb", "Nb", "Nb", "Nb", "Nb", "Nb", "Nb", "Nb", "Nb", "Nb", "Nb", "Nb", "Nb", "Ga", "Ga", "Ga", "Ga", "Ga", "Ga", "Ga", "Ga", "Nb", "Nb", "Nb", "Nb", "Nb", "Nb", "Nb", "Nb", "Nb", "Nb", "Nb", "Nb", "Ga", "Ga", "Ga", "Ga", "Ga", "Ga", "Ga", "Ga", "Nb", "Nb", "Nb", "Nb", "Nb", "Nb", "Nb", "Nb"], "cartesian_positions_angstrom": [[0.503, 2.519, -15.395], [-3.673, 2.011, -15.377], [-1.577, 8.75, -15.333], [2.583, 6.672, -15.305], [-3.64, 4.599, -15.312], [-6.218, 4.618, -15.318], [-1.555, 0.952, -15.302], [-3.126, 10.806, -15.286], [-1.047, 4.598, -15.276], [-5.758, 8.233, -15.255], [-3.635, 7.178, -15.214], [-0.002, 6.711, -15.171], [-8.151, 4.271, -13.517], [-1.994, 2.926, -13.527], [-5.272, 2.85, -13.528], [0.81, 8.525, -13.445], [-4.024, 9.167, -13.447], [-1.984, 6.292, -13.379], [-5.416, 6.227, -13.41], [0.927, 4.889, -13.338], [0.408, 2.458, -12.685], [2.575, 6.892, -12.456], [-1.596, 8.738, -12.406], [-1.171, 4.586, -11.607], [-6.262, 4.179, -11.6], [-5.365, 8.095, -11.521], [-2.366, 1.942, -10.792], [-2.231, 6.656, -10.333], [-2.037, 10.264, -10.104], [1.971, 5.964, -10.016], [-6.2, 6.16, -9.838], [-0.262, 2.075, -8.813], [-4.02, 2.061, -8.654], [-4.159, 10.387, -8.568], [-0.157, 6.312, -8.597], [-4.037, 6.231, -8.456], [-4.113, 4.097, -7.222], [-4.157, 8.335, -7.163], [-0.007, 0.083, -7.309], [-0.086, 4.126, -7.349], [0.057, 8.347, -7.229], [-6.234, 4.163, -5.944], [-6.305, 8.307, -5.946], [2.119, 8.312, -5.899], [-2.064, 4.14, -5.884], [-2.042, 8.324, -5.896], [-2.078, 10.389, -4.298], [-6.233, 6.233, -4.298], [2.078, 6.233, -4.298], [-2.078, 2.078, -4.298], [-2.078, 6.233, -4.298], [-4.156, 2.078, -2.695], [-4.156, 6.233, -2.695], [-4.156, 10.389, -2.695], [0.0, 2.078, -2.695], [0.0, 6.233, -2.695], [-4.156, 4.156, -1.348], [-4.156, 8.311, -1.348], [0.0, 0.0, -1.348], [0.0, 4.156, -1.348], [0.0, 8.311, -1.348], [-6.233, 4.156, 0.0], [-6.233, 8.311, 0.0], [2.078, 8.311, 0.0], [-2.078, 4.156, 0.0], [-2.078, 8.311, 0.0], [-2.078, 10.389, 1.603], [-6.233, 6.233, 1.603], [2.078, 6.233, 1.603], [-2.078, 2.078, 1.603], [-2.078, 6.233, 1.603], [-4.156, 2.078, 3.206], [-4.156, 6.233, 3.206], [-4.156, 10.389, 3.206], [0.0, 2.078, 3.206], [0.0, 6.233, 3.206], [-4.156, 4.156, 4.554], [-4.156, 8.311, 4.554], [0.0, 0.0, 4.554], [0.0, 4.156, 4.554], [0.0, 8.311, 4.554], [-6.252, 4.184, 5.917], [-6.24, 8.308, 5.914], [2.078, 8.327, 5.922], [-2.067, 4.13, 5.877], [-2.067, 8.332, 5.888], [-2.012, 6.228, 7.432], [-2.107, 10.408, 7.507], [1.957, 6.24, 7.517], [-1.902, 2.101, 7.546], [-6.348, 6.256, 7.57], [-4.104, 6.137, 8.992], [-4.1, 2.085, 9.008], [-4.238, 10.214, 9.073], [-0.07, 6.037, 9.195], [0.019, 1.874, 9.32], [-0.067, 8.259, 10.23], [-4.256, 8.121, 10.376], [-4.047, 4.128, 10.406], [-0.094, 3.88, 10.743], [-4.005, 11.349, 11.214], [-2.197, 9.06, 11.46], [-6.118, 4.617, 11.537], [2.002, 8.32, 11.57], [-6.072, 8.462, 12.305], [-1.926, 6.193, 12.508], [-3.953, 2.25, 12.564], [-0.277, 8.132, 13.292], [-3.764, 4.619, 13.36], [-2.318, 10.9, 13.36], [-3.659, 7.984, 13.4], [-0.182, 4.566, 13.415], [-1.549, 1.824, 13.43], [2.637, 6.686, 13.45], [-6.558, 6.073, 13.51], [0.615, 6.343, 15.177], [-2.012, 3.782, 15.21], [-1.916, 8.934, 15.222], [1.674, 8.463, 15.222], [-4.027, 9.989, 15.234], [-5.636, 4.255, 15.248], [-4.56, 6.372, 15.249], [-6.112, 8.444, 15.26], [0.113, 2.724, 15.322], [-8.213, 4.283, 15.297], [-1.971, 6.357, 15.307], [-4.045, 2.21, 15.308], [-6.516, 6.039, 17.092], [-0.29, 8.117, 17.075], [2.586, 6.669, 17.051], [-3.639, 4.59, 17.075], [-0.225, 4.721, 17.06], [-2.278, 10.915, 17.077], [-3.724, 8.033, 17.074], [-1.679, 1.799, 17.078], [-8.199, 4.287, 18.903], [-1.965, 6.363, 18.904], [-6.122, 8.437, 18.9], [-4.044, 2.202, 18.91], [0.626, 6.341, 18.904], [-5.61, 4.263, 18.909], [0.122, 2.725, 18.889], [-1.95, 8.949, 18.901], [-4.066, 10.008, 18.892], [-1.985, 3.776, 18.905], [-4.551, 6.377, 18.908], [1.682, 8.448, 18.903], [-6.536, 6.047, 20.723], [-0.295, 8.124, 20.726], [2.599, 6.675, 20.732], [-3.637, 4.596, 20.736], [-0.206, 4.692, 20.736], [-2.29, 10.92, 20.728], [-3.726, 8.039, 20.731], [-1.646, 1.801, 20.726], [-8.202, 4.282, 22.549], [-1.967, 6.36, 22.543], [-6.123, 8.444, 22.549], [-4.044, 2.21, 22.548], [0.626, 6.358, 22.56], [-5.621, 4.262, 22.551], [0.13, 2.715, 22.562], [-1.941, 8.951, 22.562], [-4.062, 10.007, 22.566], [-1.976, 3.764, 22.565], [-4.561, 6.383, 22.55], [1.676, 8.46, 22.552], [-6.531, 6.036, 24.382], [-0.284, 8.144, 24.411], [2.604, 6.704, 24.405], [-3.656, 4.601, 24.347], [-0.188, 4.709, 24.375], [-2.287, 10.914, 24.397], [-3.712, 8.041, 24.375], [-1.65, 1.762, 24.4]]}, "structure_relaxed_in_r2scan": {"lattice_angstrom": [[4.156, 8.311, 0.0], [-8.311, 4.156, 0.0], [1.683, 1.669, 41.503]], "species": ["Nb", "Ga", "Nb", "Nb", "Nb", "Ga", "Ga", "Ga", "Ga", "Ga", "Ga", "Ga", "Nb", "Nb", "Nb", "Nb", "Nb", "Nb", "Nb", "Nb", "As", "As", "As", "As", "As", "As", "In", "In", "In", "In", "In", "As", "As", "As", "As", "As", "Al", "Al", "Al", "Al", "Al", "As", "As", "As", "As", "As", "In", "In", "In", "In", "In", "As", "As", "As", "As", "As", "Al", "Al", "Al", "Al", "Al", "As", "As", "As", "As", "As", "In", "In", "In", "In", "In", "As", "As", "As", "As", "As", "Al", "Al", "Al", "Al", "Al", "As", "As", "As", "As", "As", "In", "In", "In", "In", "In", "As", "As", "As", "As", "As", "Al", "Al", "Al", "Al", "Al", "As", "As", "As", "As", "As", "As", "Nb", "Nb", "Nb", "Nb", "Nb", "Nb", "Nb", "Nb", "Ga", "Ga", "Ga", "Ga", "Ga", "Ga", "Ga", "Nb", "Ga", "Nb", "Nb", "Nb", "Nb", "Nb", "Nb", "Nb", "Nb", "Nb", "Nb", "Nb", "Nb", "Nb", "Nb", "Nb", "Ga", "Ga", "Ga", "Ga", "Ga", "Ga", "Ga", "Ga", "Nb", "Nb", "Nb", "Nb", "Nb", "Nb", "Nb", "Nb", "Nb", "Nb", "Nb", "Nb", "Ga", "Ga", "Ga", "Ga", "Ga", "Ga", "Ga", "Ga", "Nb", "Nb", "Nb", "Nb", "Nb", "Nb", "Nb", "Nb"], "cartesian_positions_angstrom": [[0.498, 2.606, -15.371], [-3.649, 2.083, -15.36], [-1.568, 8.843, -15.281], [2.59, 6.738, -15.312], [-3.644, 4.669, -15.282], [-6.226, 4.698, -15.334], [-1.534, 1.019, -15.316], [-3.115, 10.904, -15.3], [-1.057, 4.693, -15.277], [-5.744, 8.301, -15.217], [-3.624, 7.254, -15.275], [-0.009, 6.8, -15.133], [-8.164, 4.341, -13.482], [-1.94, 2.978, -13.532], [-5.254, 2.954, -13.52], [0.919, 8.602, -13.406], [-3.924, 9.26, -13.465], [-2.066, 6.395, -13.343], [-5.368, 6.269, -13.428], [0.895, 4.986, -13.359], [0.51, 2.556, -12.644], [2.598, 6.797, -12.459], [-1.441, 8.851, -12.394], [-1.221, 4.636, -11.63], [-6.3, 4.256, -11.584], [-4.046, 7.491, -11.626], [-2.25, 1.853, -10.736], [-2.195, 6.416, -9.953], [-2.057, 10.33, -10.098], [1.93, 5.342, -10.183], [-6.213, 6.486, -10.01], [-0.237, 2.074, -8.787], [-4.034, 2.058, -8.657], [-4.263, 10.325, -8.673], [0.021, 6.319, -8.581], [-4.212, 6.162, -8.339], [-4.199, 4.044, -7.167], [-4.167, 8.336, -7.168], [-0.044, 0.012, -7.366], [-0.111, 4.14, -7.326], [0.046, 8.355, -7.224], [-6.316, 4.136, -5.918], [-6.316, 8.312, -5.928], [2.111, 8.315, -5.898], [-2.106, 4.14, -5.878], [-2.051, 8.322, -5.889], [-2.078, 10.389, -4.298], [-6.233, 6.233, -4.298], [2.078, 6.233, -4.298], [-2.078, 2.078, -4.298], [-2.078, 6.233, -4.298], [-4.156, 2.078, -2.695], [-4.156, 6.233, -2.695], [-4.156, 10.389, -2.695], [0.0, 2.078, -2.695], [0.0, 6.233, -2.695], [-4.156, 4.156, -1.348], [-4.156, 8.311, -1.348], [0.0, 0.0, -1.348], [0.0, 4.156, -1.348], [0.0, 8.311, -1.348], [-6.233, 4.156, 0.0], [-6.233, 8.311, 0.0], [2.078, 8.311, 0.0], [-2.078, 4.156, 0.0], [-2.078, 8.311, 0.0], [-2.078, 10.389, 1.603], [-6.233, 6.233, 1.603], [2.078, 6.233, 1.603], [-2.078, 2.078, 1.603], [-2.078, 6.233, 1.603], [-4.156, 2.078, 3.206], [-4.156, 6.233, 3.206], [-4.156, 10.389, 3.206], [0.0, 2.078, 3.206], [0.0, 6.233, 3.206], [-4.156, 4.156, 4.554], [-4.156, 8.311, 4.554], [0.0, 0.0, 4.554], [0.0, 4.156, 4.554], [0.0, 8.311, 4.554], [-6.25, 4.194, 5.908], [-6.24, 8.319, 5.911], [2.077, 8.344, 5.914], [-2.073, 4.14, 5.885], [-2.068, 8.35, 5.887], [-2.028, 6.247, 7.424], [-2.094, 10.427, 7.501], [1.959, 6.259, 7.5], [-1.918, 2.104, 7.55], [-6.375, 6.261, 7.556], [-4.132, 6.183, 8.976], [-4.111, 2.113, 9.029], [-4.231, 10.282, 9.062], [-0.074, 6.086, 9.168], [0.009, 1.885, 9.314], [-0.109, 8.289, 10.269], [-4.334, 8.172, 10.34], [-4.002, 4.182, 10.392], [-0.073, 3.946, 10.679], [-3.982, 11.492, 11.174], [-2.248, 9.06, 11.455], [-6.07, 4.673, 11.527], [1.977, 8.265, 11.577], [-6.059, 8.443, 12.263], [-1.928, 6.174, 12.476], [-3.937, 2.218, 12.563], [-0.297, 8.1, 13.295], [-3.772, 4.614, 13.287], [-2.292, 10.909, 13.315], [-3.649, 7.976, 13.415], [-0.154, 4.535, 13.357], [-1.564, 1.78, 13.454], [2.675, 6.694, 13.441], [-6.559, 6.069, 13.506], [0.623, 6.31, 15.142], [-2.011, 3.793, 15.166], [-1.905, 8.938, 15.23], [1.679, 8.423, 15.24], [-4.006, 9.997, 15.227], [-5.617, 4.232, 15.236], [-4.548, 6.344, 15.237], [-6.083, 8.427, 15.248], [0.112, 2.725, 15.321], [-8.198, 4.282, 15.286], [-1.965, 6.36, 15.306], [-4.019, 2.19, 15.324], [-6.522, 6.028, 17.08], [-0.293, 8.1, 17.069], [2.606, 6.635, 17.054], [-3.616, 4.575, 17.063], [-0.207, 4.716, 17.063], [-2.257, 10.913, 17.078], [-3.717, 8.003, 17.064], [-1.67, 1.782, 17.066], [-8.192, 4.27, 18.896], [-1.954, 6.346, 18.903], [-6.113, 8.425, 18.89], [-4.037, 2.185, 18.92], [0.635, 6.331, 18.903], [-5.6, 4.255, 18.909], [0.131, 2.708, 18.895], [-1.941, 8.932, 18.9], [-4.051, 9.989, 18.895], [-1.974, 3.76, 18.9], [-4.543, 6.363, 18.903], [1.688, 8.433, 18.897], [-6.537, 6.042, 20.728], [-0.295, 8.118, 20.731], [2.619, 6.653, 20.726], [-3.615, 4.58, 20.727], [-0.189, 4.69, 20.734], [-2.271, 10.915, 20.729], [-3.724, 8.012, 20.73], [-1.647, 1.771, 20.722], [-8.193, 4.27, 22.561], [-1.952, 6.344, 22.561], [-6.114, 8.428, 22.554], [-4.036, 2.184, 22.576], [0.639, 6.34, 22.56], [-5.603, 4.248, 22.549], [0.13, 2.703, 22.563], [-1.941, 8.934, 22.561], [-4.056, 9.994, 22.566], [-1.972, 3.749, 22.558], [-4.543, 6.365, 22.553], [1.688, 8.437, 22.551], [-6.528, 6.028, 24.372], [-0.274, 8.132, 24.403], [2.621, 6.684, 24.421], [-3.634, 4.573, 24.367], [-0.184, 4.7, 24.379], [-2.28, 10.916, 24.396], [-3.721, 8.031, 24.386], [-1.659, 1.734, 24.408]]}}], "notes_on_the_results": {"notes": ["in cell 1 the two interfaces together are rich in the semiconductor's anions, as the search could choose among a face's endings and add atoms; a real contact with fewer to draw on could have another barrier", "the search could add or remove atoms at the chemical potentials given, as if from a reservoir, and the interface energy includes what that gained; had the two crystals been their only source, with pure elements left over or the alloy's proportions shifted, the same cells would give 1.16 J/m², or less if those elements reacted in turn", "along (001) this ordered alloy is a stack of pure planes, and the search tried only three of each face's four endings, so which parent compound's layer meets the contact, and a surplus of up to a plane, may come from that limit or from only a slight preference"]}, "run_times": ["structure search with the learned potential PET-MAD, 2 runs (166 to 175 atoms): 692 to 741 s each on 16 vCPUs (AMD EPYC).", "r²SCAN relaxation in our DFT code (175 atoms): 502 s on 16 vCPUs (Intel Xeon).", "r²SCAN single point in our DFT code (175 atoms): 1,043 s on 60 vCPUs (Intel Xeon)."]}